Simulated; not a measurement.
{"formula": "Cd3BeSe4", "space_group": "P-43m", "property": "point defect", "of": {"defect": "Se on Cd's site"}, "method": {"name": "DD-RSH-CAM supercell at one k-point, with the atoms held where r²SCAN+rVV10 left them after a search in PBEsol, and corrected for its size", "program": "VASP 6.6.1, with our DFT code for the band gap and the permittivities, and pydefect 0.10.1 for the correction"}, "notes": ["Charges from +4 to −2 were calculated, in a supercell of 48 atoms whose images lie 10.1 Å apart. There, at one mean-value k-point, away from Γ, VASP relaxed 27 defect structures with PBEsol, and then, with r²SCAN+rVV10, the best at each charge that the defect held. A relaxation stops, often at its first step in the second functional, once it is predicted to gain under 4 meV more in the first or 8 meV in the second, and that gain is counted. One that runs out of steps may have up to 50 meV left. The size correction (after Kumagai and Oba) uses a static permittivity of 9.6.", "Only the nearest neighbours are listed, so longer bonds may be left out.", "The remaining notes are on the crystal's structure and ground state.", "The gap in r²SCAN+rVV10 is typically 20 to 30% too narrow, by our tests."], "values": {"host_band_gap_eV": 2.6, "stable_charges": [2, 1, 0, -2], "transition_levels": [{"charges": "+2/+1", "above_valence_band_eV": 0.41, "below_conduction_band_eV": 2.19}, {"charges": "+1/0", "above_valence_band_eV": 0.81, "below_conduction_band_eV": 1.79}, {"charges": "0/-2", "above_valence_band_eV": 2.09, "below_conduction_band_eV": 0.51}]}, "structure": {"cell": {"a": 5.855}, "sites": [["Cd", "3c", 0, 0.5, 0.5], ["Be", "1a", 0, 0, 0], ["Se", "4e", 0.2238, 0.2238, 0.2238]], "relaxed_in": "r²SCAN+rVV10", "starting_structure": "a calculated one from the Alexandria database"}, "ground_state": {"method": "r²SCAN+rVV10", "program": "our DFT code", "energy_above_hull_meV_per_atom": 37, "magnetic_order": "none"}, "notes_on_the_results": {"notes": ["VASP then ran DD-RSH-CAM on five of the defect's structures and on the perfect cell, with the atoms held. Those are the states that were stable in r²SCAN or might become so, and the hybrid hasn't tested any other charge. The valence-band top is the perfect cell's highest level, moved by r²SCAN's step from its k-point to the true top, and the gap of 2.6 eV is DD-RSH-CAM's by our DFT code. DD-RSH-CAM's share of exact exchange falls from 100% at short range to 16% at long range, which is the inverse of the crystal's electronic permittivity, and is half way between at 0.4 Å.", "As the Fermi level rises through the gap, the defect's charge goes from +2 to +1, then 0, then −2. (+2/+1) lies 0.41 eV above the valence-band top and 2.19 eV below the conduction-band bottom. (+1/0) lies 0.81 eV above the valence-band top and 1.79 eV below the conduction-band bottom. (0/−2) lies 2.09 eV above the valence-band top and 0.51 eV below the conduction-band bottom. It takes more than one electron at once (negative U), and there the charge −1 lies 0.16 eV higher.", "Counting from the valence-band top, the study from r²SCAN+rVV10's energies, in HSE06's gap of 2.1 eV, has (+2/+1) at 0.22 eV; (+1/0) at 0.58 eV; (0/−2) at 1.65 eV. That puts (+2/+1) 1.90 eV, (+1/0) 1.54 eV and (0/−2) 0.47 eV below HSE06's conduction-band bottom.", "At a charge of +2, it has 4 Se at 2.60 to 2.63 Å, where Cd had 4 Se at 2.64 Å. At a charge of +1, with one unpaired electron and 78% of the atoms' spin on two Se, it has 3 Se at 2.47 to 2.67 Å, where Cd had 4 Se at 2.64 Å (of which 1 Se is now 3.04 Å away), and lies 0.4 Å off the site. At a charge of 0, it has 3 Se at 2.42 to 2.67 Å, where Cd had 4 Se at 2.64 Å (of which 1 Se is now 3.35 Å away), and lies 0.8 Å off the site. At a charge of −2, it has 1 Se at 2.46 Å and 2 Cd at 2.69 to 2.73 Å, where Cd had 4 Se at 2.64 Å (of which 3 Se are now 3.13 to 3.52 Å away), and lies 1.7 Å off the site, and one Se atom has moved 1.1 Å away from the defect's site."], "on_the_method": {"known_error": "This sort of defect wasn't checked systematically, but donors' levels deeper than 0.1 eV were 0.4 eV from measured ones on average, and anion vacancies' 0.2 eV."}}, "run_times": {"this_property": ["Our DFT code, r²SCAN DFPT permittivity and Born charges with their ground state (8 atoms, 5×5×5 k-mesh, further k-points of its own for the field's response): 50 s on 4 vCPUs (Intel Xeon 6975P-C).", "Our DFT code, RPA@r²SCAN dielectric matrix at one q-point with its ground state (8 atoms, 4 k-points, 837 empty bands, 150 eV screening cutoff): 11 s on 16 vCPUs (AMD EPYC).", "Our DFT code, DD-RSH-CAM single point (8 atoms, 54 k-points): 17 s on 16 vCPUs (AMD EPYC).", "Our DFT code, DD-RSH-CAM's screened stand-in single point with band energies (8 atoms, 54 k-points, bands at 1 k-point): 24 s on 16 vCPUs (AMD EPYC).", "Our DFT code, r²SCAN single point, 2 runs (8 atoms): 6 s (54 k-points) and 11 s (256 k-points) on 4 vCPUs (AMD EPYC).", "Our DFT code, r²SCAN single point with band energies, 2 runs (8 atoms, 54 k-points): 7 s (bands at 6 k-points) and 8 s (bands at 19 k-points) on 4 vCPUs (AMD EPYC).", "Our DFT code, HSE06 single point with band energies (8 atoms, 54 k-points, bands at 1 k-point): 24 s on 16 vCPUs (AMD EPYC).", "Our DFT code, r²SCAN single point with band energies (8 atoms, 5×5×5 k-mesh, bands at 4 k-points): 7 s on 4 vCPUs (AMD EPYC).", "Our DFT code, r²SCAN DFPT Γ-point phonons, permittivity and Born charges with their ground state (8 atoms, 5×5×5 k-mesh, further k-points of its own for the field's response): 39 s on 16 vCPUs (AMD EPYC).", "pydefect, finite-size charge corrections, 29 runs: 2 to 3 s each on 4 vCPUs (AMD EPYC), summing to 62 s.", "Its runs, timed or not, include those on the perfect crystal, and the semilocal search for the defect's structures."]}}